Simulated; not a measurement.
{"formula": "Pd6SnSb", "space_group": "P4/mmm", "property": "optical response and colour of a metal", "method": {"name": "r²SCAN", "program": "dft", "known_error": "In our tests on 21 metals, its reflectance near 633 nm missed the measured one by 4 percentage points in the median, but by 19 to 28 in copper, TiN and AuAl₂, and in an earlier test by 38 in VN."}, "notes": ["The spectrum is that of independent particles, without local fields or spin–orbit coupling. The free electrons' damping isn't calculated, but taken as 0.1 eV. The transitions between bands are smeared by 0.1 eV, and their lifetimes, which would smooth peaks and dips, are left out.", "A reflectance is a flat surface's at normal incidence, and the colour is that of its mirror reflection in daylight. They and ε are means over polarisations. The film is free-standing and has that mean ε, and the sunlight is AM1.5G. The sphere is far smaller than the wavelength, and a value for a range is a mean over photon energy.", "The lowest plasmon is taken as the first energy at which ε₁ rises through zero with an ε₂ under 2, or under 5 if that zero is sharp. The strongest peak of energy loss can lie far higher. Over 8 eV ε₁ often grazes zero, so the plasmon can be many eV wide, and another zero could have counted. Its energy hasn't been tested against measurement."], "values": {"unscreened_plasma_energy_of_free_electrons_eV": 3.71, "least_unscreened_plasma_energy_over_polarisations_eV": 3.22, "polarisation_of_plasmon_and_onset": "across c", "lowest_plasmon_eV": 13.71, "interband_onset_eV": null, "reflectance_percent": {"450 nm": 63, "550 nm": 66, "633 nm": 67, "650 nm": 66}, "permittivity_at_633_nm": {"ε1": -8.5, "ε2": 35}, "interband_ε2": {"0.5 eV": 42, "0.75 eV": 21, "1 eV": 26, "1.25 eV": 40, "1.5 eV": 48, "2 eV": 33, "3 eV": 11, "5 eV": 6.5}, "plasmonic_quality_−ε1/ε2_at_633_nm": 0.24, "colour_CIELAB": {"L*": 85, "a*": 1, "b*": 3, "C*": 3}, "sunlight_absorbed_by_an_opaque_piece_percent": 37, "daylight_through_a_10_nm_film_percent": 16, "width_of_hyperbolic_range_eV": 0.0, "absorption_of_a_small_sphere_in_water_um2_per_um3": {"400 to 700 nm": 14, "700 to 1350 nm": 2.8}, "mean_interband_ε2_from_800_to_2500_nm": 33}, "structure": {"cell": {"a": 5.677, "c": 4.002}, "sites": [["Pd", "2e", 0, 0.5, 0.5], ["Pd", "4j", 0.2488, 0.2488, 0], ["Sn", "1b", 0, 0, 0.5], ["Sb", "1d", 0.5, 0.5, 0.5]], "relaxed_in": "r²SCAN", "starting_structure": "a calculated one from the Alexandria database"}, "ground_state": {"method": "r²SCAN", "program": "dft", "energy_above_hull_meV_per_atom": 31, "magnetic_order": "none"}, "notes_on_the_results": {"notes": ["The free electrons' plasma energy is 3.71 eV (3.9 across c and 3.2 along c). The plasmon is given for light polarised across c, where the crystal conducts best. That polarisation's ε₁ first rises through zero at 0.74 eV, but with an ε₂ of 23 that is too damped to count as a plasmon. The lowest zero that is sharp, or has little loss, is the plasmon at 13.71 eV.", "Up to 8 eV, the mean ε₂ of the transitions between bands has a local peak of 48 at 1.5 eV. For light polarised across c, the ε₂ of the transitions between bands is already over 1 at 0.3 eV, the lowest energy that is looked at, so no onset is given. A clear window, in which it stays under 1 just above the plasmon, is looked for only where the plasmon lies under 5 eV.", "The absorption of a small sphere of it in water has no strong, clear peak between 0.5 and 5 eV, but rises to 67 μm² per μm³ by 5 eV. The sphere's plasmon needs ε₁ near −3.5 and a small ε₂.", "From 0.44 eV to 0.54 eV, ε₁ is negative for one polarisation and positive for another, and that is the widest of several such stretches. But to count as hyperbolic it has to be larger in size than ε₂ in both, and no such range is 0.05 eV wide. Within that stretch it comes nearest at 0.48 eV, where ε is −38 + 50i across c and 5.7 + 64i along c."]}, "run_times": {"this_property": ["r²SCAN single point with independent-particle optics (8 atoms, 448 k-points, 112-point k-mesh for the optics, 140 bands, k·p interpolation between the k-points): 84 s on 4 vCPUs (AMD EPYC)."]}}